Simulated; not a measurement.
{"formula": "Sr3Fe2O7", "space_group": "I4/mmm", "property": "magnetic ground state among collinear orders", "method": {"name": "r²SCAN", "program": "dft", "known_error": "On oxides and halides that come out as metals without a U in our tests, it told rightly whether a magnet has a net moment or is an antiferromagnet in 25 of 44, and gave moments to 32 of 38 that have no magnetic order. Its competing phases and elements may have used one too. Put on one zero, their energies agreed within 0.13 meV per atom in nine of ten, but about one magnetic run in fifty ended in another state."}, "notes": ["The moments are spins alone, and a site's is that within a sphere whose radius is about 0.4 of its atom's shortest bond.", "A label such as O1 counts that element's sites, in the structure's order.", "Without a U, r²SCAN can turn an insulating oxide or halide with moments into a metal.", "r²SCAN can give a metal moments that are too large, or that the real one lacks, and can choose the wrong order."], "caution": "Some of these results are doubtful; see the notes after them.", "values": {"magnetic_order": "antiferromagnetic", "kind_of_order_is_decided_in_this_method": false, "net_moment_μB_per_formula_unit": 0.0, "site_moments_μB": {"Fe": [3.16, -3.16], "O1": [0.08, -0.08], "O2": [0.13, -0.13], "O3": [0.13, -0.13]}, "list_of_orders": [{"order": "the ground state's order (spins opposed in none of the Fe–Fe pairs at 3.83 Å, none at 3.89 Å and all at 6.74 Å)", "energy_meV_per_magnetic_atom": -0.7}, {"order": "parallel spins", "energy_meV_per_magnetic_atom": 0}, {"order": "spins opposed in none of the Fe–Fe pairs at 3.83 Å, all at 3.89 Å and none at 6.74 Å", "energy_meV_per_magnetic_atom": 38}, {"order": "spins opposed in 1/4 of the Fe–Fe pairs at 3.83 Å, half at 3.89 Å and 3/4 at 6.74 Å", "energy_meV_per_magnetic_atom": 41}, {"order": "spins opposed in all of the Fe–Fe pairs at 3.83 Å, all at 3.89 Å and half at 6.74 Å", "energy_meV_per_magnetic_atom": 273}]}, "structure": {"cell": {"a": 3.824, "c": 20.13}, "sites": [["Sr", "2a", 0, 0, 0], ["Sr", "4e", 0, 0, 0.183], ["Fe", "4e", 0, 0, 0.4034], ["O", "2b", 0, 0, 0.5], ["O", "4e", 0, 0, 0.3076], ["O", "8g", 0, 0.5, 0.0952]], "relaxed_in": "r²SCAN", "starting_structure": "a calculated one from the Materials Project"}, "measured": ["The measured magnetic order is antiferromagnetic, in an incommensurate pattern, by neutron diffraction, on a single crystal, at low temperature (Peets et al., arXiv:1302.1815, 2013).", "The measured ordered moment of its Fe atoms is 3.58 ± 0.11 μB, the in-plane moment of an elliptical helix, smaller along c, at 10 K, by neutron diffraction, on a single crystal (Kim et al., Physical Review Letters, 2014).", "A real order can be non-collinear, or repeat over a longer distance than any of the few arrangements that are calculated.", "An ordered moment that is measured by neutrons includes the orbital part, and in an antiferromagnet is lowered by zero-point fluctuations of the spins, while a calculated one is the spin within a sphere."], "ground_state": {"method": "r²SCAN", "program": "dft", "energy_above_hull_meV_per_atom": 0}, "notes_on_the_results": {"notes": ["By their coarse meshes of k-points, the list's energies can be several meV off.", "In r²SCAN+U the crystal comes out ferromagnetic instead.", "The magnetic order is undecided, since the lowest states are too close to rank with confidence. One of them has a net moment of 7.8 μB per formula unit, and the values are for another. Spins are parallel out to 6.66 Å, and opposed in all of the Fe–Fe pairs at 6.74 Å and in none at 7.65 Å. The spins form (001) layers 3.9 to 6.2 Å apart, two up and two down. The pairs that O bridges at over 140° are Fe–O–Fe at 3.82 Å (178°) and 3.89 Å (180°), all parallel.", "This is the lowest state found from ten collinear starts. The list's distances and energies, per Fe, are from rougher runs with fewer k-points, on the structure relaxed from parallel spins. With the two compared states relaxed and with the full k-points, this state lies 0.6 meV per Fe below parallel spins. The list leaves out further states, from +61 up."]}}